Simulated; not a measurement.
{"formula": "LaPdP", "space_group": "P6_3/mmc", "property": "relaxed structure and formation energy", "method": {"name": "r²SCAN", "program": "dft", "known_error": "On compounds other than oxides and halides in our tests, it missed measured formation enthalpies by 0.06 eV per atom and volumes by 1.6% on average. Its competing phases and elements may have used any of our builds. Put on one zero, their energies agreed within 0.13 meV per atom in nine of ten, but about one magnetic run in fifty ended in another state."}, "notes": ["A learned potential took the relaxation's first steps, and DFT finished it. No distortion of lower symmetry was looked for, except any that an order of spins or orbitals brings, so the crystal may be unstable against one.", "The hull is built from a list of measured and predicted phases of these elements, in the same method. Most of those were relaxed by a learned potential and then loosely by DFT, which in a few left the potential's cell as it was.", "In our tests the cohesive energies of 22 transition metals missed by 0.4 eV per atom on average, and a compound carries its elements' errors in proportion.", "The states at the Fermi level are averaged over about 0.1 eV.", "The formation energy is relative to double hcp La, fcc Pd (ferromagnetic in r²SCAN, unlike the real metal; the moments lower that metal by about 10 meV per Pd atom) and black P (measured enthalpies usually start from red P or else from white P, which lies higher).", "The relaxed crystal is itself among the listed phases, one from the Materials Project."], "structure": {"cell": {"a": 4.277, "c": 8.005}, "sites": [["La", "2a", 0, 0, 0], ["Pd", "2c", "1/3", "2/3", 0.25], ["P", "2d", "1/3", "2/3", 0.75]], "relaxed_in": "r²SCAN", "before_relaxation": {"source": "a calculated one from the Materials Project", "space_group": "P6_3/mmc", "cell": {"a": 4.28, "c": 7.977}, "sites": [["La", "2a", 0, 0, 0], ["Pd", "2c", "1/3", "2/3", 0.25], ["P", "2d", "1/3", "2/3", 0.75]]}}, "values": {"formation_energy_eV_per_atom": -1.442, "energy_above_hull_meV_per_atom": 0, "cohesive_energy_eV_per_atom": 5.25, "band_gap_eV": 0.0, "states_at_fermi_level_per_eV_per_atom": 0.16, "unenhanced_sommerfeld_coefficient_mJ_per_K2_per_mol_of_atoms": 0.38, "density_g_per_cm3": 7.23, "volume_Å3_per_atom": 21.14, "magnetic_order": "none", "dimensions_of_bonding": 3, "is_polar": false, "nearest_neighbours_Å": {"Pd–P": 2.47, "La–Pd": 3.18}, "neighbours": {"La": "6 Pd at 3.18 Å, 6 P at 3.18 Å and 2 La at 4.00 Å [LaP₆ octahedron, angles 85 to 95°]", "Pd": "3 P at 2.47 Å and 6 La at 3.18 Å [PdP₃ trigonal plane]", "P": "3 Pd at 2.47 Å and 6 La at 3.18 Å"}, "lowest_mixture_of_other_formulas": [{"formula": "LaP", "space_group": "Fm-3m", "share_of_atoms": 0.389, "formation_energy_eV_per_atom": -1.823, "structure_is_from": "the Materials Project"}, {"formula": "La2Pd4P3", "space_group": "I-4m2", "share_of_atoms": 0.375, "formation_energy_eV_per_atom": -1.188, "structure_is_by_analogy": true}, {"formula": "La4Pd12P", "space_group": "I4mm", "share_of_atoms": 0.236, "formation_energy_eV_per_atom": -0.875, "structure_is_by_analogy": true}], "energy_above_that_mixture_meV_per_atom": -81}, "notes_on_the_results": {"notes": ["Through its 6 P, La shares faces with 2 La, edges with 6 La and 6 Pd, and corners with 12 La (La–P–La 134°) and 6 Pd. Through its 3 P, Pd shares edges with 6 La, and corners with 6 La and 6 Pd (Pd–P–Pd 120°).", "Another structure of this formula, in space group P6_3/mmc too, lies 4 meV per atom above the crystal, which counts as a tie, and has nearly the same volume.", "No lower state came from starting with parallel spins.", "It has no gap, as the valence and conduction bands overlap, by at least 0.63 eV."]}, "run_times": {"relaxation_and_ground_state": ["r²SCAN single point, 5 runs (6 atoms): from 6 s (81 k-points, spin-polarised) to 9 s (1,008 k-points) on 4 vCPUs (AMD EPYC), summing to 35 s.", "r²SCAN relaxation (6 atoms, 405 k-points, 5 steps): 13 s on 4 vCPUs (AMD EPYC).", "r²SCAN relaxation (6 atoms, 1,008 k-points, 4 steps): 7 s on 16 vCPUs (AMD EPYC).", "r²SCAN single point with band energies, 2 runs (6 atoms, 405 k-points): 10 s (bands at 8 k-points) and 14 s (bands at 147 k-points) on 4 vCPUs (AMD EPYC).", "r²SCAN single point with band energies (6 atoms, 405 k-points, bands at 441 k-points): 8 s on 16 vCPUs (AMD EPYC).", "Together these used 8.8 vCPU-minutes."]}}